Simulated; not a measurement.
{"formula": "ScCrBr6", "space_group": "P-31c", "property": "refractive index and optical absorption", "method": {"name": "r²SCAN+U+rVV10 by independent particles, moved to HSE06's gap, without excitons, local fields, phonons or spin–orbit coupling", "program": "dft", "known_error": "We have no test on magnets, and in our tests on 54 other crystals with direct gaps over 1.2 eV, it missed the refractive index measured below the gap by 3% on average."}, "notes": ["In a magnet one shift for all transitions is crude, and those within an ion's own shell, which colour many such crystals, are missing. Local fields would lower the index and the absorption most for light polarised perpendicular to its layers. In our tests on four layered semiconductors, that index less the one within the layers was 0.2 to 0.6 too high, so a large birefringence may be half the real one, and a small one many times too small or of the wrong sign.", "The onsets share the error of HSE06's gap. In our tests on 44 magnetic insulators of 3d metals, HSE06 missed the measured gap, mostly an edge of absorption, by 0.7 eV on average, and was usually too wide.", "Coordinates of k are in the reciprocal axes of the conventional cell.", "The remaining notes are on the crystal's structure and ground state.", "In our tests on five chlorides and bromides, the gap in r²SCAN with a U was up to 1.5 eV too narrow.", "r²SCAN+U+rVV10 can choose the wrong magnetic order, or give one to a crystal that really has none."], "caution": "The crystal's structure or ground state is in some doubt; see the notes after the results.", "values": {"refractive_index_at_long_wavelengths": 2.07, "electronic_permittivity": 4.3, "refractive_index_at_589_nm": 2.18, "refractive_index_at_589_nm_by_polarisation": {"across c": 2.21, "along c": 2.11}, "birefringence_at_long_wavelengths": 0.072, "birefringence_at_589_nm": 0.096, "abbe_number": 12, "onset_of_direct_absorption_at_1_per_μm_eV": 3.3, "onset_above_band_gap_eV": 0.09, "onset_of_direct_absorption_at_10_per_μm_eV": 3.33, "direct_absorption_at_589_nm_per_μm": 0, "efficiency_of_an_ideal_solar_cell_0.5_μm_thick_by_direct_absorption_percent": 2.2}, "structure": {"cell": {"a": 6.495, "c": 12.47}, "sites": [["Sc", "2c", "1/3", "2/3", 0.25], ["Cr", "2a", 0, 0, 0.25], ["Br", "12i", 0.0096, 0.3195, 0.1314]], "relaxed_in": "r²SCAN+U+rVV10 (U = 1 eV on Cr)", "starting_structure": "a calculated one, made by putting other elements into a structure from the Materials Project or the Crystallography Open Database and relaxing it with the learned potential PET-OMat"}, "ground_state": {"method": "r²SCAN+U+rVV10", "program": "dft", "energy_above_hull_meV_per_atom": 12, "magnetic_order": "antiferromagnetic", "kind_of_order_is_decided_in_this_method": false}, "notes_on_the_results": {"notes": ["Every transition is moved up by 0.92 eV, which makes the least direct gap 3.30 eV, as in HSE06. The band gap in HSE06 is 3.21 eV, and without phonons nothing is absorbed between the two.", "The transition across r²SCAN+U+rVV10's least direct gap, at a point near k = (0.2, 0.2, 0.17), is weak: its Kane energy 2|p|²/m is 0.04 eV, as a mean over polarisations (0.06 across c and 0.00 along c). The first transition at that point whose mean Kane energy is 1 eV or more lies 2.46 eV higher. But absorption is strong just above that gap, so the transition across the least direct gap doesn't describe the edge.", "Up to 10 eV, the mean ε₂, smoothed by 0.1 eV, has peaks of 2.1 at 3.4 eV, 4.5 at 5.1 eV, 5.5 at 6.2 eV and 3.5 at 7.0 eV.", "The remaining notes are on the crystal's structure and ground state.", "The magnetic order is undecided, since the lowest states are too close to rank with confidence.", "The gap depends on the order: in r²SCAN+U+rVV10 and on the same k-points, another state, with a net moment of 3.0 μB per formula unit, has a gap that is 0.10 eV narrower."]}, "run_times": {"this_property": ["HSE06 single point with band energies (16 atoms, 32 k-points, bands at 2 k-points, spin-polarised): 71 s on 16 vCPUs (AMD EPYC).", "r²SCAN+U+rVV10 single point with independent-particle optics (16 atoms, 108 k-points, 168 bands, k·p interpolation between the k-points, spin-polarised): 82 s on 16 vCPUs (Intel Xeon).", "r²SCAN+U+rVV10 single point with independent-particle optics (16 atoms, 108 k-points, 1 k-point for the optics, 50 empty bands, spin-polarised): 67 s on 16 vCPUs (Intel Xeon).", "Together these used 59 vCPU-minutes."]}}